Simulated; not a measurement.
{"formula": "SrFe12O19", "space_group": "P6_3/mmc", "property": "the optical frequencies, with the atoms that move in each", "method": {"name": "lattice dynamics at Γ, starting from the crystal as relaxed in r²SCAN+D4", "program": "our DFT code", "run_in": "r²SCAN+D4", "as_run": ["Our DFT code calculated the vibrations at Γ from displacements in r²SCAN+D4, for the relaxed crystal, in its magnetic order."], "in_general": "The harmonic frequencies at the zone centre of the primitive cell are calculated in the ground state's own method and magnetic order, for a metal or an insulator. They leave out the longitudinal shift, anharmonicity and the rest of the zone, so they can't show that a crystal is stable. Against 15 or more crystals' measurements, r²SCAN's and HSE06's highest frequency was typically 2 or 3% off, more if soft. Our DFT code gives the force constants, or VASP the forces on displaced atoms, from which our own scripts take them. The scripts impose the crystal's symmetry and the acoustic sum rule, and find the modes."}, "notes": ["Our DFT code calculated the vibrations at Γ from displacements in r²SCAN+D4, for the relaxed crystal, in its magnetic order."], "values": {"lowest_optical_vibration_at_Γ_in_cm⁻¹": 47, "highest_vibration_at_Γ_without_the_longitudinal_shift_in_cm⁻¹": 705}, "structure": {"cell": {"a": 5.848, "c": 22.918}, "sites": [["Sr", "2c", "1/3", "2/3", 0.25], ["Fe", "2a", 0, 0, 0], ["Fe", "2b", 0, 0, 0.25], ["Fe", "4f", "1/3", "2/3", 0.5267], ["Fe", "4f", "1/3", "2/3", 0.6909], ["Fe", "12k", 0.169, 0.338, 0.1092], ["O", "4e", 0, 0, 0.1525], ["O", "4f", "1/3", "2/3", 0.0554], ["O", "6h", 0.8181, 0.6362, 0.25], ["O", "12k", 0.1576, 0.3152, 0.5525], ["O", "12k", 0.4967, 0.9934, 0.1518]], "relaxed_in": "r²SCAN+D4", "starting_structure": "a measured one from the Crystallography Open Database"}, "notes_on_the_results": {"notes": ["Optical vibrations at Γ in cm⁻¹, each with the element that has the largest share of its kinetic energy: 47 (×2, 70% Fe), 51 (×2, 44% Fe), 65 (78% Fe), 70 (×2, 86% Sr), 70 (71% Fe), 78 (×2, 55% Sr), 84 (×2, 74% Fe), 84 (66% O), 84 (66% O), 97 (70% Fe), 103 (55% Sr), 113 (68% Sr), 116 (×2, 77% Fe), 119 (92% Fe), 119 (92% Fe), 128 (×2, 87% Fe), 137 (59% Fe), 137 (59% Fe), 139 (72% Fe), 150 (×2, 60% Fe), 158 (×2, 80% Fe), 160 (×2, 69% Fe), 163 (×2, 81% Fe), 164 (×2, 86% Fe), 169 (×2, 88% Fe), 178 (×2, 92% Fe), 180 (×2, 93% Fe), 188 (76% Fe), 194 (84% Fe), 204 (×2, 67% Fe), 208 (86% Fe), 209 (×2, 75% Fe), 209 (89% Fe), 209 (×2, 57% O), 209 (×2, 60% O), 211 (84% Fe), 219 (80% Fe), 229 (×2, 77% Fe), 230 (×2, 58% O), 231 (×2, 75% O), 257 (×2, 71% Fe), 258 (76% Fe), 262 (×2, 57% Fe), 267 (100% O), 267 (100% O), 269 (×2, 84% O), 273 (×2, 68% O), 274 (×2, 90% O), 275 (×2, 90% O), 287 (54% O), 293 (×2, 78% Fe), 298 (80% Fe), 307 (100% O), 307 (100% O), 314 (×2, 62% O), 315 (74% Fe), 319 (×2, 74% Fe), 320 (×2, 68% O), 323 (60% O), 329 (88% Fe), 332 (64% Fe), 339 (68% Fe), 343 (×2, 70% Fe), 348 (×2, 84% Fe), 350 (53% O), 351 (53% O), 356 (×2, 95% O), 356 (×2, 94% O), 357 (×2, 86% Fe), 370 (×2, 90% O), 377 (×2, 92% O), 382 (×2, 91% O), 390 (×2, 92% O), 396 (54% O), 400 (55% O), 404 (61% O), 409 (×2, 89% O), 410 (×2, 88% O), 410 (×2, 88% O), 411 (×2, 88% O), 422 (50% O), 430 (92% O), 430 (92% O), 432 (92% O), 432 (92% O), 442 (×2, 87% O), 443 (×2, 88% O), 445 (66% O), 446 (×2, 93% O), 446 (×2, 93% O), 457 (81% O), 465 (67% O), 471 (70% O), 485 (82% O), 494 (82% O), 498 (82% O), 500 (93% O), 505 (91% O), 530 (×2, 92% O), 531 (×2, 91% O), 532 (×2, 93% O), 533 (×2, 91% O), 551 (×2, 85% O), 553 (×2, 86% O), 553 (×2, 86% O), 557 (×2, 87% O), 588 (×2, 88% O), 589 (87% O), 590 (×2, 87% O), 602 (×2, 95% O), 604 (×2, 95% O), 605 (×2, 88% O), 606 (×2, 89% O), 606 (87% O), 606 (87% O), 631 (84% O), 658 (98% O), 660 (95% O), 663 (93% O), 663 (93% O), 670 (93% O), 670 (99% O), 670 (93% O), 670 (99% O), 705 (99% O), 705 (99% O). In a polar crystal these are the transverse frequencies.", "Each element's frequency in cm⁻¹, if one of its atoms moved in every primitive cell, all in step, with the other atoms held, as a root mean square over sites and directions: Sr 100, Fe 276 and O 448. The root mean square of all the frequencies at Γ, with the three acoustic ones as zero, is 385 cm⁻¹."]}, "run_times": {"this_calculation": ["Our DFT code, r²SCAN+D4 finite-difference Γ-point phonons with their ground state (64 atoms, 54 k-points, spin-polarised): 96 min on 16 vCPUs (AMD EPYC)."]}}